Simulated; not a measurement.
{"formula": "VFe4Sn", "space_group": "F-43m", "property": "electric field gradients and quadrupole couplings", "method": {"name": "r²SCAN", "program": "dft", "known_error": "In our tests on 74 crystals, none a known magnet or with a U, 83 quadrupole couplings lay typically 10% from the measured ones, but small ones can be far off, and in four salts with nearly degenerate d orbitals Fe's Mössbauer splittings were mostly 1.6 to 3 times too large."}, "notes": ["The gradients are for atoms at rest. Vzz is the tensor's principal value of largest size.", "Spin–orbit coupling is left out, which can move the gradients at and beside Sn. In our tests it moved some heavy elements' by next to nothing, and Bi's in Bi₂Se₃ by over half.", "The gradients are those of the magnetic state, whose order, uneven filling of the orbitals or slight distortion can give a site a gradient or an asymmetry that the structure's symmetry forbids. Where it makes a site's atoms differ, the largest is given.", "The remaining notes are on the crystal's structure and ground state.", "r²SCAN puts the magnetic metals Cr, Fe and Co too low in energy beside many of their compounds, so one that has been made can seem unstable, most of all where that element is among its competing phases. r²SCAN puts grey tin, the reference for Sn, about 0.1 eV per atom too far below white tin, the metal (against the real difference in Mehl et al., arXiv:2010.07168). So a metal's formation energy can be about 0.1 eV too high for each Sn atom, as our fit to measured intermetallics also finds, with a wide scatter. That changes its energy above the hull only where elemental Sn is a competing phase.", "r²SCAN can give a metal moments that are too large, or that the real one lacks, and can choose the wrong order."], "values": {"sites": {"V": {"Vzz_1e21_V_per_m2": 0.0}, "Fe": {"Vzz_1e21_V_per_m2": -11.7, "asymmetry": 0.0, "Vzz_axis": "along ⟨111⟩"}, "Sn": {"Vzz_1e21_V_per_m2": 0.0}}}, "structure": {"cell": {"a": 6.936}, "sites": [["V", "4a", 0, 0, 0], ["Fe", "16e", 0.6249, 0.6249, 0.6249], ["Sn", "4c", 0.25, 0.25, 0.25]], "relaxed_in": "r²SCAN", "starting_structure": "a calculated one from the Alexandria database"}, "ground_state": {"method": "r²SCAN", "program": "dft", "energy_above_hull_meV_per_atom": 90, "magnetic_order": "ferrimagnetic"}, "notes_on_the_results": {"notes": ["Among the atoms of Fe, Vzz lies along 4 different directions.", "By Löwdin's projections, Fe's d orbitals hold 6.75 electrons, and dxy + dx²−y² − (dxz + dyz)/2 − dz² is −0.22, with z along the axis of Vzz. These counts move charge from anions to cations, so they compare only between sites with like neighbours, and to about 0.03 electron. A positive imbalance makes Vzz more positive, but uneven p orbitals, which aren't counted, often outweigh it."]}, "run_times": {"this_property": ["r²SCAN single point with electric field gradients (6 atoms, 17×17×17 k-mesh, spin-polarised): 31 s on 16 vCPUs (AMD EPYC).", "r²SCAN single point with electric field gradients (6 atoms, 13×13×13 k-mesh, spin-polarised): 2.1 min on 4 vCPUs (Intel Xeon).", "r²SCAN single point (6 atoms, 1,024 k-points, spin-polarised): 87 s on 4 vCPUs (Intel Xeon).", "Together these used 23 vCPU-minutes."]}}